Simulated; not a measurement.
{"formula": "Na2Zn3F8", "space_group": "C2/m", "property": "band gap under pressure", "method": {"name": "r²SCAN, from cells of slightly less and more volume with the shape and atoms relaxed, at 0 K", "program": "dft", "known_error": "In our tests of r²SCAN on nine mostly stiff crystals without moments, the gap's dE/d ln V was on average 1.0 eV from the measured one and its dE/dP 7 meV per GPa, though a soft crystal's error per GPa can be many times that."}, "notes": ["The remaining notes are on the crystal's structure and ground state.", "The gap of a halide in r²SCAN is typically 25 to 35% too narrow, by our tests."], "structure": {"cell": {"a": 11.067, "b": 6.196, "c": 5.209, "beta": 110.38}, "sites": [["Na", "4i", 0.277, 0, 0.8441], ["Zn", "2a", 0, 0, 0], ["Zn", "4h", 0, 0.2622, 0.5], ["F", "4i", 0.1023, 0, 0.4154], ["F", "4i", 0.3926, 0, 0.5638], ["F", "8j", 0.1085, 0.2221, 0.8969]], "relaxed_in": "r²SCAN", "starting_structure": "a calculated one from the Alexandria database"}, "values": {"gap_slope_with_pressure_meV_per_GPa": 30.3, "gap_slope_with_log_volume_eV": -1.67, "least_direct_gap_slope_with_log_volume_eV": -1.86, "hydrostatic_bulk_modulus_GPa": 55.0}, "ground_state": {"method": "r²SCAN", "program": "dft", "energy_above_hull_meV_per_atom": 20, "band_gap_eV": 4.98, "magnetic_order": "none"}, "notes_on_the_results": {"notes": ["With 2% less and more volume (steps of 0.02 in ln V), and the shape and atoms relaxed, the pressure changes by +1.16 and −1.04 GPa, which is a bulk modulus of 55.0 GPa. Each 1% of volume changes a by 0.45%, b by 0.26% and c by 0.24%, and the angles too.", "The r²SCAN gap changes by +33 meV when squeezed and by −33 meV when stretched, so dE/d ln V is −1.67 eV and dE/dP is 30.3 meV per GPa.", "The least direct gap changes by +38 meV when squeezed and by −37 meV when stretched, so its dE/d ln V is −1.86 eV and its dE/dP is 33.9 meV per GPa."]}, "run_times": {"this_property": ["r²SCAN relaxation in a fixed cell, 7 runs (13 atoms, 216 k-points): from 15 s (3 steps) to 25 s (4 steps) on 16 vCPUs (Intel Xeon), summing to 2.0 min.", "r²SCAN single point with band energies, 3 runs (13 atoms, 60 k-points): from 17 s (bands at 64 k-points) to 19 s (bands at 76 k-points) on 4 vCPUs (Intel Xeon), summing to 55 s.", "Together these used 36 vCPU-minutes."]}}